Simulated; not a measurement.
{"formula": "YTaO4", "space_group": "P2_1/c", "property": "Seebeck coefficient against doping and temperature", "of": {"carriers": "electrons"}, "method": {"name": "Boltzmann equation at a constant relaxation time, on r²SCAN's bands with spin–orbit coupling", "program": "The DFT code and BoltzTraP2 26.3.1", "known_error": "In our only tests with gaps over 1 eV in r²SCAN, on three oxides and TiCoSb, whose gaps reach 2.2 eV, it fell short of all 14 measured coefficients, typically by a third."}, "notes": ["BoltzTraP2 interpolated the bands from 317 k-points that symmetry leaves distinct, and misses further points near the edges by about 1 meV.", "Each mass is that of one parabolic band with as many electrons and the same conductivity or Seebeck coefficient.", "While one sign of carrier conducts, the coefficient depends on how the relaxation time changes with energy, and not on its length. The second set of values has scattering in proportion to the density of states, which in doped crystals missed measurements by more, nearly always falling short, and sometimes had the wrong sign.", "The highest power factor is sought among the dopings of 10¹⁷ to 10²¹ per cm³ that give the coefficient the carriers' own sign, and leave the Fermi level within 0.5 eV of the gap.", "Doping only moves the Fermi level in the static crystal's bands, which is crude at 10²¹ per cm³. Phonon drag and polarons are left out, and whether the crystal can be so doped or so heated isn't calculated.", "The remaining notes are on the crystal's structure and ground state.", "In a wide-gap oxide of Ti, V, Nb, Ta, Mo or W, the gap in r²SCAN is typically 0 to 15% below the measured edge of absorption, by our tests."], "caution": "Some of these results are doubtful; see the notes after them.", "values": {"net_doping_per_cm3": [1e+18, 1e+19, 1e+20, 1e+21], "seebeck_coefficient_microvolt_per_K": {"300 K": [-535, -339, -161, -30], "600 K": [-621, -423, -229, -59], "900 K": [-662, -464, -268, -84]}, "seebeck_coefficient_with_scattering_by_density_of_states_microvolt_per_K": {"300 K": [-465, -272, -118, -25], "600 K": [-579, -383, -199, -50], "900 K": [-634, -436, -244, -69]}, "seebeck_coefficient_by_axis_microvolt_per_K": {"best conducting": {"300 K": [-537, -341, -162, -30], "600 K": [-622, -424, -230, -58], "900 K": [-663, -465, -268, -83]}, "second": {"300 K": [-535, -339, -161, -31], "600 K": [-622, -424, -230, -61], "900 K": [-664, -466, -269, -87]}, "third": {"300 K": [-467, -270, -82, 16], "600 K": [-532, -333, -136, 14], "900 K": [-572, -374, -177, -75]}}, "conductivity_over_relaxation_time_1e18_per_ohm_m_s": {"300 K": [0.039, 0.39, 3.7, 32], "600 K": [0.036, 0.36, 3.6, 32], "900 K": [0.035, 0.35, 3.4, 31]}, "conductivity_over_relaxation_time_by_axis_1e18_per_ohm_m_s": {"best conducting": {"300 K": [0.079, 0.78, 7.7, 68], "600 K": [0.075, 0.75, 7.4, 66], "900 K": [0.072, 0.72, 7.1, 64]}, "second": {"300 K": [0.035, 0.35, 3.4, 30], "600 K": [0.033, 0.33, 3.2, 29], "900 K": [0.031, 0.31, 3.1, 29]}, "third": {"300 K": [0.0028, 0.026, 0.17, 0.18], "600 K": [0.0014, 0.013, 0.1, 0.19], "900 K": [0.00085, 0.0084, 0.071, 0.21]}}, "fermi_level_above_the_conduction_band_bottom_eV": {"300 K": [-0.09, -0.03, 0.05, 0.27], "600 K": [-0.24, -0.12, 0.01, 0.26], "900 K": [-0.41, -0.23, -0.04, 0.26]}, "conductivity_mass_in_electron_masses": {"300 K": [0.73, 0.73, 0.75, 0.87], "600 K": [0.77, 0.78, 0.79, 0.89], "900 K": [0.81, 0.81, 0.82, 0.91]}, "seebeck_mass_in_electron_masses": {"300 K": [1.4, 1.4, 1.5, 1.0], "600 K": [1.3, 1.3, 1.3, 1.0], "900 K": [1.2, 1.2, 1.2, 0.98]}, "highest_power_factor_over_relaxation_time_1e10_W_per_m_K2_s": {"300 K": 9.9, "600 K": 21, "900 K": 31}, "doping_at_that_power_factor_per_cm3": {"300 K": 1e+20, "600 K": 2e+20, "900 K": 3e+20}, "seebeck_coefficient_at_that_power_factor_microvolt_per_K": {"300 K": -137, "600 K": -161, "900 K": -169}, "gap_of_these_bands_eV": 3.25}, "structure": {"cell": {"a": 5.847, "b": 4.958, "c": 5.769, "beta": 110.11}, "sites": [["Y", "2a", 0, 0, 0], ["Ta", "2d", 0.5, 0, 0.5], ["O", "4e", 0.1766, 0.1584, 0.3821], ["O", "4e", 0.3793, 0.715, 0.6844]], "relaxed_in": "r²SCAN", "starting_structure": "a calculated one from the Alexandria database"}, "ground_state": {"method": "r²SCAN", "program": "dft", "energy_above_hull_meV_per_atom": 83, "magnetic_order": "none"}, "notes_on_the_results": {"notes": ["The bands have a gap of 3.25 eV, against a gap of 3.27 eV without spin–orbit coupling.", "Within 0.3 eV of their bottom, the conduction bands have minima at Γ (one valley).", "The values without an axis are for grains of all orientations side by side. In so low a symmetry the axes are the conductivity's principal ones, which are found anew at each doping and temperature. It can conduct under 5% as well along the third as it does at best, so the coefficient there is of little use.", "The remaining notes are on the crystal's structure and ground state.", "The crystal lies 83 meV per atom above another structure of this formula, a measured one (COD 1535553) in space group P2/c."]}, "run_times": {"this_property": ["r²SCAN+SOC single point with band energies, 3 runs (12 atoms, 60 k-points): from 15 s (bands at 75 k-points) to 35 s (bands at 127 k-points) on 16 vCPUs (Intel Xeon), summing to 71 s.", "BoltzTraP2, band interpolation and Boltzmann transport (12 atoms, 10 bands, 317 irreducible k-points): 6 s on 4 vCPUs (AMD EPYC).", "BoltzTraP2, band interpolation and search for valleys (12 atoms, 10 bands, 317 irreducible k-points): 2 s on 4 vCPUs (AMD EPYC).", "Together these used 19 vCPU-minutes."]}}